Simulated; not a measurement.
{"formula": "Sr4Ca5Mg2", "space_group": "P2/m", "property": "electric field gradients and quadrupole couplings", "method": {"name": "r²SCAN", "program": "dft", "known_error": "In our tests on 74 crystals, 83 quadrupole couplings of various elements lay typically 10% from the measured ones, and within 25% four times in five, though small ones can be far off."}, "notes": ["The gradients are for atoms at rest. Vzz is the tensor's principal value of largest size. A coupling is the size of eQVzz/h, for the isotope's tabulated quadrupole moment Q (Stone, IAEA, INDC(NDS)-0833, 2021). A site's number counts its element's sites in the structure's order."], "caution": "Some of these results are doubtful; see the notes after them.", "values": {"sites": {"Sr1": {"Vzz_1e21_V_per_m2": -1.19, "asymmetry": 0.49, "isotope": "87Sr", "quadrupole_coupling_size_MHz": 8.74, "highest_NQR_line_MHz": 1.43}, "Sr2": {"Vzz_1e21_V_per_m2": -1.96, "asymmetry": 0.38, "isotope": "87Sr", "quadrupole_coupling_size_MHz": 14.5, "highest_NQR_line_MHz": 2.38}, "Ca1": {"Vzz_1e21_V_per_m2": -0.78, "asymmetry": 0.55, "isotope": "43Ca", "quadrupole_coupling_size_MHz": 0.774, "highest_NQR_line_MHz": 0.161}, "Ca2": {"Vzz_1e21_V_per_m2": -0.97, "asymmetry": 0.62, "isotope": "43Ca", "quadrupole_coupling_size_MHz": 0.956, "highest_NQR_line_MHz": 0.196}, "Ca3": {"Vzz_1e21_V_per_m2": -1.08, "asymmetry": 0.1, "isotope": "43Ca", "quadrupole_coupling_size_MHz": 1.07, "highest_NQR_line_MHz": 0.228}, "Mg": {"Vzz_1e21_V_per_m2": 0.94, "asymmetry": 0.25, "Vzz_axis": "along b", "isotope": "25Mg", "quadrupole_coupling_size_MHz": 4.52, "highest_NQR_line_MHz": 1.34}}}, "structure": {"cell": {"a": 9.729, "b": 4.047, "c": 12.441, "beta": 93.42}, "sites": [["Sr", "2m", 0.2614, 0, 0.5539], ["Sr", "2m", 0.337, 0, 0.1306], ["Ca", "1b", 0, 0.5, 0], ["Ca", "2n", 0.0609, 0.5, 0.3113], ["Ca", "2n", 0.3077, 0.5, 0.8358], ["Mg", "2n", 0.4397, 0.5, 0.3659]], "relaxed_in": "r²SCAN", "starting_structure": "a calculated one from the Alexandria database"}, "ground_state": {"method": "r²SCAN", "program": "dft", "energy_above_hull_meV_per_atom": 95, "magnetic_order": "none"}, "notes_on_the_results": {"notes": ["At Mg, a coarser mesh of k-points changes the gradient by 7%.", "At Sr1, Sr2, Ca1, Ca2 and Ca3, a coarser mesh of k-points may change the gradient by up to a quarter, or by 0.04 × 10²¹ V/m² where it is small."]}, "run_times": {"this_property": ["r²SCAN single point with electric field gradients, 2 runs (11 atoms): 12 s (180 k-points) and 19 s (400 k-points) on 16 vCPUs."]}}